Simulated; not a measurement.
{"step": "HCOOH* → HCO* + OH*", "covered_by": "(MeCp)*, 3 in the cell, or 1.7 a nm²", "abbreviations": {"MeCp": "methylcyclopentadienyl, C6H7"}, "face": "Rh(211)", "about": "Part of a network of reactions for the thermal atomic layer deposition of Rh on itself. The slab was cut from the crystal at rev-vdW-DF2's lattice (a = 3.811 Å), and is 8.4 Å thick, with its lowest 50% of atoms held. It has (111) terraces three atoms wide, between (100) steps. In rev-vdW-DF2's tests of this slab with Cl, CO and an adatom, a finer k-mesh than the energies' moved an energy of adsorption by up to 0.02 eV (1.3%), a wider cell (where the site was the same) by 0.006 eV (0.4%), and more held layers by 0.03 eV (1.7%), where the percentages are of those energies' mean size. The clean slab has no moment in rev-vdW-DF2, but r²SCAN+rVV10 has a magnetic state that is 2 meV an atom lower, which isn't used.", "method": "Plane-wave PAW DFT in our DFT code. rev-vdW-DF2 made the structures and vibrations, from starts that learned potentials proposed, and r²SCAN+rVV10, optB88-vdW and RPBE are single points on those structures. optB88-vdW is close kin to rev-vdW-DF2, so their agreement shows little. RPBE has no dispersion, so it binds large fragments too weakly, to the slab and to each other. A star marks what is adsorbed. Energies are electronic, with no zero-point energy unless they say so. PET-MAD ran with D3 dispersion. The slab is Rh120, with its lowest 60 atoms held, in a cell of 1.78 nm² by 25 Å, with a dipole correction. Its k-mesh is 2×2 shifted for structures and 2×2 shifted for energies, which are extrapolated from a Gaussian smearing of 0.2 eV. Each energy had a search for lower electronic states. rev-vdW-DF2's also tested for a magnet, and the other methods have spin only where it found one. In a bond or a structure the slab's atoms are marked (s) and the layer's (l), and z is from the slab's highest atom under the layer alone. Atoms count as bonded within 1.22 times the sum of their covalent radii plus 0.1 Å, and hollows of different stacking aren't told apart. Wavenumbers are with the slab held still, so by the reduced mass the stretch of a bond to one of its atoms is too low, by up to about half where that atom is much the lighter. The layer is held still too, so the stretch of a heavy atom's bond to one of its light atoms can be several times too low. The layer's copies are spectators, and whatever the equation names is added to them. Every structure has that same count, which stay whole on the slab but are arranged anew, and its energy is taken against the layer alone, as its own search arranged it, which needn't be the lowest way. What is added can squeeze the spectators into the rest of a small cell, which can cost more than on a wide face at this coverage. Only a metal atom that is added, bare or in a complex, may bond to spectators, and not if one of its ligands is their like. Any other bond to one counts as another species, and so as another step. Whether such a layer would form, or last at a process's temperature, isn't tested here. Each reactant and product is at its lowest found, in a cell of its own with the whole layer.", "the_layer_alone_in_rev-vdW-DF2": {"copies_by_their_bonds": {"C to 1 Rh (×5)": 3}}, "search": "The learned potential PET-MAD began 18 scans and 40 guesses with the bonds half made, tried tops in 64 further arrangements of the spectators, and refined the lowest. DFT tried 3 of its lowest paths, and a lower one may exist. Moves between sites, of the spectators too, are taken to be faster than the step.", "known_errors": ["Against 15 barriers of small molecules on Ru, Rh, Ir and NiAl, derived from measurements (three are those of functionals that match molecular beams, one of them RPBE), the mean absolute error was 0.41 eV (46% of the mean size) in rev-vdW-DF2, 0.50 (55%) in r²SCAN+rVV10, 0.35 (39%) in optB88-vdW and 0.16 (18%) in RPBE. On average rev-vdW-DF2 put the 7 from the gas 0.56 eV (77%) too low, the 5 splittings on the surface 0.29 eV (31%) too low and the 3 recombinations 0.28 eV (22%) too high. In rev-vdW-DF2, 29 differences between them of over 0.2 eV (0.87 on average) were 58% off, and 86% had the right sign. So rev-vdW-DF2 missed our pass mark (0.2 eV and 25%, with differences under 50% off and 85% right in sign). RPBE met it. Trends between faces are barely tested. No measured case had a halogen, a precursor or a large ligand, or was on Mo or a silicide.", "That check is of clean faces. Among spectators only two values were checked, water's binding among O on Ru and CO's barrier to burning among O on Rh (with 0.44 of a layer, against the measured 0.5), and the mean absolute error was 0.18 eV (20% of the mean size) in rev-vdW-DF2, 0.33 (37%) in r²SCAN+rVV10, 0.18 (21%) in optB88-vdW and 0.27 (30%) in RPBE. These are too few for a pass.", "A lower arrangement may exist. A fragment that is no step's reactant has seldom had such a start.", "Of 161 random states and tops on covered faces, a search twice as long from another seed found one lower by over 0.1 eV for 29 (18%), by 1.12 eV at most, and only a higher one for 25. It found one for 1 of the 2 that had none.", "In 14 random cases with no spin in the narrower cells, VASP's r²SCAN+rVV10 gave the saddles' heights over their two ends within 0.008 eV of this program's on average (1.0% of their mean size), and 0.04 eV at worst."], "outcome": "The top is a saddle that was converged on DFT's forces, with a negative curvature along its mode. DFT relaxations from its two sides gave the structures before and after it. Those could stop at 0.05 eV/Å, so either may be a shelf and no true minimum.", "top_above_the_reactants_eV": {"covered": {"rev-vdW-DF2": 0.54, "r²SCAN+rVV10": 0.54, "optB88-vdW": 0.52, "RPBE": 0.49, "range": "0.05 eV, 10% of their mean size (0.02 eV without RPBE)"}, "clean": {"rev-vdW-DF2": 0.65, "r²SCAN+rVV10": 0.61, "optB88-vdW": 0.64, "RPBE": 0.89}}, "top_above_the_free_molecule_eV": {"covered": {"rev-vdW-DF2": -0.48, "r²SCAN+rVV10": -0.65, "optB88-vdW": -0.56, "RPBE": 0.21, "range": "0.86 eV, 181% of their mean size (0.17 eV without RPBE)", "signs": "differ, but only by RPBE's"}, "clean": {"rev-vdW-DF2": -0.35, "r²SCAN+rVV10": -0.59, "optB88-vdW": -0.39, "RPBE": 0.51}}, "top_above_the_products_eV": {"covered": {"rev-vdW-DF2": 1.12, "r²SCAN+rVV10": 1.26, "optB88-vdW": 1.11, "RPBE": 1.08, "range": "0.18 eV, 16% of their mean size (0.15 eV without RPBE)"}, "clean": {"rev-vdW-DF2": 1.19, "r²SCAN+rVV10": 1.41, "optB88-vdW": 1.08, "RPBE": 0.95}}, "reaction_energy_eV": {"covered": {"rev-vdW-DF2": -0.59, "r²SCAN+rVV10": -0.72, "optB88-vdW": -0.59, "RPBE": -0.59, "range": "0.13 eV, 21% of their mean size (0.13 eV without RPBE)", "signs": "agree"}, "clean": {"rev-vdW-DF2": -0.54, "r²SCAN+rVV10": -0.8, "optB88-vdW": -0.45, "RPBE": -0.06}}, "rise_of_the_top_from_the_clean_face_eV": {"rev-vdW-DF2": -0.13, "r²SCAN+rVV10": -0.07, "optB88-vdW": -0.17, "RPBE": -0.3, "range": "0.23 eV, 137% of their mean size (0.10 eV without RPBE)", "signs": "agree"}, "rates": {"about": "By transition-state theory, at kT/h over the highest in free energy of the top and the two sides, with no tunnelling, diffusion or count of equivalent paths. Where two fragments meet, a constant is per site, and is to be multiplied by both coverages. The adsorbate's atoms vibrate harmonically on a rigid slab, with imaginary modes and those under 50 cm⁻¹ raised to that, which understates the entropy of what is loosely bound. They leave out the layer's own vibrations and the entropy of its arrangements.", "°C": [200, 300, 400], "forward": {"rev-vdW-DF2_zero_point_change_to_the_top_eV": -0.07, "rev-vdW-DF2_prefactor_over_the_top_at_300_°C_per_s": "5.8e+12", "log10_rate_constant_per_s": {"rev-vdW-DF2": [7.7, 8.7, 9.3], "r²SCAN+rVV10": [7.6, 8.6, 9.3], "optB88-vdW": [7.8, 8.8, 9.4], "RPBE": [8.2, 9.1, 9.7], "range": [0.6, 0.5, 0.4], "range_without_RPBE": [0.2, 0.2, 0.1]}}, "backward": {"rev-vdW-DF2_zero_point_change_to_the_top_eV": 0.0, "rev-vdW-DF2_prefactor_over_the_top_at_300_°C_per_s": "1.1e+13", "log10_rate_constant_per_s": {"rev-vdW-DF2": [1.1, 3.2, 4.7], "r²SCAN+rVV10": [-0.4, 2.0, 3.6], "optB88-vdW": [1.2, 3.3, 4.8], "RPBE": [1.5, 3.6, 5.0], "range": [1.9, 1.6, 1.4], "range_without_RPBE": [1.6, 1.3, 1.2]}}, "from_the_gas": {"about": "Of an ideal gas that is trapped at every collision, and then either leaves or takes this step, on 15 sites a nm². It assumes a free way to where the path begins, which may be a ready hole in the layer, so the real chance may be orders of magnitude lower.", "collisions_per_site_and_s_at_10_Pa": [12000.0, 11000.0, 10000.0], "log10_chance_per_collision_if_the_way_in_is_free": {"rev-vdW-DF2": [0.0, 0.0, -0.1], "r²SCAN+rVV10": [0.0, 0.0, 0.0], "optB88-vdW": [0.0, 0.0, 0.0], "RPBE": [-5.6, -5.1, -4.8], "range": [5.6, 5.1, 4.8], "range_without_RPBE": [0.0, 0.0, 0.1]}}}, "in_rev-vdW-DF2": {"apart": {"HCOOH*": "O to 1 Rh", "HCO*": "C to 1 Rh; O to 1 Rh", "OH*": "O to 2 Rh"}, "along_the_path": {"before": {"eV_against_the_top_on_the_structures_mesh": -0.37, "parting_C2–O4_Å": 1.44, "bonded": "O to 1 Rh (×2); C to 1 Rh"}, "top": {"eV_against_the_top_on_the_structures_mesh": 0.0, "parting_C2–O4_Å": 1.91, "bonded": "C to 1 Rh; O to 1 Rh"}, "after": {"eV_against_the_top_on_the_structures_mesh": -0.74, "parting_C2–O4_Å": 3.8, "bonded": "C to 1 Rh; O to 2 Rh"}}, "at_the_top": {"bonds_to_the_slab_Å": {"C2–Rh(s)": [2.02], "O4–Rh(s)": [2.05]}, "own_bonds_Å": {"O1–C2": 1.22, "C2–H3": 1.11, "O4–H5": 0.98}, "bader_charge_e": -0.49, "bader_charges_e": {"O1": -1.09, "C2": 0.92, "H3": 0.09, "O4": -0.95, "H5": 0.54}, "work_function_eV": {"the_layer_alone": 4.05, "with_it": 4.17}, "wavenumbers_cm-1": "299i 55 78 113 146 335 433 501 660 769 903 1094 1553 2868 3612", "to_the_nearest_spectators_Å": ["O4–H(l) 2.51", "O1–H(l) 2.62", "H3–H(l) 3.86"], "structure_Å": "O1 0.00 0.00 2.61; C2 0.60 0.64 1.76; H3 1.67 0.91 1.76; O4 0.07 2.47 1.85; H5 -0.67 2.38 2.48; Rh(s) -0.19 0.08 -0.02; Rh(s) -0.70 2.69 -0.03; H(l) 2.35 3.49 1.61; H(l) -1.38 -2.15 2.05; H(l) 5.15 -0.73 2.09"}}, "notes": ["Some of the clean face's values are from a cell of another width."], "doubts": ["The barrier to getting through the layer from the gas has no estimate here, and may be what limits this step."], "run_times": ["a search for a fragment's layers with the learned potential PET-MAD (250 atoms): 10,582 s on 16 vCPUs (AMD EPYC).", "anneals by molecular dynamics, and relaxations with a learned potential, and not DFT (159 atoms): 96 s on one shared H100.", "relaxations with a learned potential, and not DFT (159 atoms): 2 s on one shared H100.", "rev-vdW-DF2 relaxation of a slab in our DFT code, 4 runs (159 atoms): 344 to 1,196 s each on 16 vCPUs (AMD EPYC).", "rev-vdW-DF2 single point on a slab in our DFT code, with a search for lower electronic states, 4 runs (159 to 164 atoms): 113 to 1,054 s each on 16 vCPUs (AMD EPYC, Intel Xeon).", "a search for a fragment's poses with the learned potential PET-MAD (125 atoms): 779 s on 16 vCPUs (AMD EPYC).", "a search for a step's saddles with the learned potential PET-MAD, 2 runs (125 to 164 atoms): 1,231 to 3,334 s each on 16 vCPUs (AMD EPYC).", "a search for a fragment's poses among spectators with the learned potential PET-MAD (164 atoms): 591 s on 16 vCPUs (Intel Xeon).", "rev-vdW-DF2 search for a saddle and its ends in our DFT code, with the learned potential PET-MAD choosing the steps (164 atoms): 6,764 s on 16 vCPUs (Intel Xeon).", "r²SCAN+rVV10 single point on a slab in our DFT code, with a search for lower electronic states, 2 runs (159 to 164 atoms): 660 to 927 s each on 16 vCPUs (Intel Xeon).", "optB88-vdW single point on a slab in our DFT code, with a search for lower electronic states, 2 runs (159 to 164 atoms): 95 to 123 s each on 16 vCPUs (AMD EPYC).", "RPBE single point on a slab in our DFT code, with a search for lower electronic states, 2 runs (159 to 164 atoms): 101 to 156 s each on 16 vCPUs (AMD EPYC, Intel Xeon).", "rev-vdW-DF2 force constants of an adsorbate by finite differences in our DFT code (164 atoms): 3,420 s on 16 vCPUs (Intel Xeon)."]}